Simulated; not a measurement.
{"formula": "Na2ZnB6O11", "space_group": "C2/c", "property": "surface energy and band edges", "of": {"face": "(1 1 0)", "termination": "B, with B at 0.13 Å, ZnO3 at 0.27 Å, O at 0.44 Å, BO at 0.72 Å, O at 0.83 Å and O at 0.92 Å beneath it as cut"}, "method": {"name": "r²SCAN on a slab", "program": "dft"}, "notes": ["The cut breaks 5.7 B–O (1.40 to 1.50 Å), 2.8 Na–O (2.56 Å) and 2.8 Zn–O (1.93 Å) bonds per nm², besides 2.8 Zn–O (2.61 Å) contacts, for the two new faces together.", "The slab is bare and stoichiometric. A learned potential (PET-OMat) chose its cut and starting positions, from which r²SCAN relaxed it.", "The remaining notes are on the crystal's structure and ground state.", "The gap in r²SCAN is typically 20 to 30% too narrow, by our tests."], "caution": "Some of these results are doubtful; see the notes after them.", "values": {"surface_energy_J_per_m2": null, "ionisation_energy_eV": null, "electron_affinity_eV": null}, "structure": {"cell": {"a": 10.679, "b": 7.397, "c": 11.443, "beta": 111.96}, "sites": [["Na", "8f", 0.1441, 0.0874, 0.0352], ["Zn", "4e", 0, 0.3663, 0.25], ["B", "8f", 0.0931, 0.2981, 0.5118], ["B", "8f", 0.1188, 0.2937, 0.7361], ["B", "8f", 0.2356, 0.476, 0.1517], ["O", "4e", 0, 0.6274, 0.25], ["O", "8f", 0.022, 0.2351, 0.3962], ["O", "8f", 0.084, 0.2078, 0.6131], ["O", "8f", 0.1772, 0.4493, 0.5315], ["O", "8f", 0.1863, 0.1711, 0.8413], ["O", "8f", 0.2095, 0.453, 0.7496]], "relaxed_in": "r²SCAN", "starting_structure": "a calculated one from the Materials Project", "slab": {"atoms": 80, "thickness_A": 11.9, "surface_cell": {"a": 6.5, "b": 11.29, "gamma": 105.3}}}, "ground_state": {"method": "r²SCAN", "program": "dft", "energy_above_hull_meV_per_atom": 8, "magnetic_order": "none"}, "notes_on_the_results": {"notes": ["More than 3.5 Å below the face, neighbouring atoms move 0.6 Å against each other as the slab relaxes, so it may no longer be a piece of this crystal. So its figures are unreliable, and none is given as a value.", "The remaining notes are on the crystal's structure and ground state.", "The crystal's relaxation began in space group Cc with 40 atoms in the primitive cell, and ended within 0.03 Å of the higher symmetry of space group C2/c."], "on_the_method": {"known_error": "None applies, since it gives no value."}}, "run_times": {"this_property": ["The learned potential PET-OMat, first guess at the structure, which DFT may not use (40 atoms): 22 s on 4 vCPUs (AMD EPYC).", "The learned potential PET-OMat, screening and relaxations of candidate slabs, 4 runs: from 4.9 min (at most 128 atoms, 1 face) to 22 min (at most 128 atoms, 12 faces) on 16 vCPUs (AMD EPYC), summing to 44 min.", "r²SCAN relaxation in a fixed cell, 7 runs (6 k-points, cell with vacuum): from 27 s (80 atoms, 7 steps) to 3.3 min (200 atoms, 8 steps) on 16 vCPUs, summing to 12 min.", "r²SCAN single point, 11 runs: from 14 s (40 atoms, 40 k-points) to 87 s (80 atoms, 8 k-points, cell with vacuum) on 16 vCPUs, summing to 6.5 min.", "r²SCAN single point, 2 runs (40 atoms, 30 k-points): 32 to 55 s each on 4 vCPUs (Intel Xeon).", "r²SCAN single point with band energies, 3 runs (bands at 17 k-points, cell with vacuum): from 2.5 min (120 atoms, 6 k-points) to 6.3 min (200 atoms, 6 k-points) on 16 vCPUs (Intel Xeon), summing to 12 min.", "r²SCAN single point with band energies, 2 runs (40 atoms, bands at 1 k-point): 18 s (15 k-points) and 26 s (24 k-points) on 4 vCPUs (Intel Xeon).", "HSE06 single point with band energies (40 atoms, 15 k-points, bands at 2 k-points): 27 s on 16 vCPUs (AMD EPYC).", "HSE06 single point, 3 runs (4 k-points, cell with vacuum): from 70 s (80 atoms) to 2.1 min (120 atoms) on 16 vCPUs, summing to 5.3 min.", "Together these used 21 vCPU-hours.", "These runs were for 4 cuts of its faces together."]}}